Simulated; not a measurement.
{"formula": "CsRb2Al3F12", "space_group": "R-3m", "property": "band gap", "method": {"name": "HSE06, without phonons or spin–orbit coupling, but for the values that name the coupling", "program": "dft"}, "notes": ["HSE06's band edges were sought on its k-mesh, at points where the ground state's bands lie at or near their edges, and where its own levels pointed to a narrower gap. So a place that symmetry doesn't fix is usually taken from those bands, and is only rough.", "Coordinates of k are in the reciprocal axes of the conventional cell."], "structure": {"cell": {"a": 7.066, "c": 18.936}, "sites": [["Cs", "3a", 0, 0, 0], ["Rb", "6c", 0, 0, 0.3766], ["Al", "9d", 0.5, 0, 0.5], ["F", "18h", 0.1252, 0.8748, 0.1509], ["F", "18h", 0.1361, 0.8639, 0.7434]], "relaxed_in": "r²SCAN", "starting_structure": "a calculated one from the Alexandria database"}, "values": {"band_gap_eV": 8.61, "gap_type": "indirect, but nearly direct", "valence_top_at": "near k = (0.33, 0, 0.67)", "conduction_bottom_at": "Γ", "least_direct_gap_eV": 8.62, "least_direct_gap_at": "Γ", "band_gap_with_spin_orbit_eV": 8.55}, "ground_state": {"method": "r²SCAN", "program": "dft", "energy_above_hull_meV_per_atom": 42, "band_gap_eV": 7.38, "magnetic_order": "none"}, "notes_on_the_results": {"notes": ["The gap with spin–orbit coupling is HSE06's, less the 0.06 eV that the coupling takes from the gap in r²SCAN on this structure."], "on_the_method": {"known_error": "In our tests on 19 halides to which it gave over 6 eV, HSE06 was 2 eV narrower than the measured gap on average."}}, "run_times": {"this_property": ["HSE06 single point with band energies (18 atoms, 25 k-points, bands at 4 k-points): 13 s on 16 vCPUs (Intel Xeon).", "r²SCAN+SOC single point with band energies (18 atoms, 50 k-points, with a search for the band edges over many further k-points): 14 s on 16 vCPUs (Intel Xeon).", "Together these used 7.2 vCPU-minutes.", "Of these, the runs added for a study of the band edges with spin–orbit coupling (methods run: r²SCAN+SOC) used 3.7 vCPU-minutes.", "A calculation may also rest on runs that weren't added for it."]}}